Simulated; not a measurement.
{"formula": "C6H7ClN2O2", "space_group": "P-1", "property": "relaxed structure and formation energy", "method": {"name": "r²SCAN+rVV10", "program": "dft", "known_error": "On molecular and organic crystals with hydrogen in our tests, none with a Hubbard U, it put 14 formation energies 0.1 eV per atom below their measured enthalpies, and made volumes 5% too small, on average. Its competing phases and elements may have used any of our builds. Put on one zero, their energies agreed within 0.13 meV per atom in nine of ten, but about one magnetic run in fifty ended in another state."}, "notes": ["The hull is built from a list of measured and predicted phases of these elements, in the same method. Most of those were relaxed by a learned potential and then loosely by DFT, which in a few left the potential's cell as it was.", "The formation energy leaves out zero-point energy, which matters with so much hydrogen, and in our tests those of compounds rich in N–H bonds lay 0.06 to 0.19 eV per atom below their measured enthalpies.", "The cohesive energy is relative to free atoms, and not to free molecules.", "An organic compound can lie far above the hull and still keep, since its bonds change only over high barriers.", "The groups are judged by their atoms' distances, and leave out bonds to metals.", "A label such as C1 counts that element's sites, in the structure's order.", "The formation energy is relative to graphite, H₂ molecules, O₂ molecules, N₂ molecules and Cl₂ molecules.", "Our list of phases has no other structure of this formula, so none was compared.", "In a crystal of molecules, the gap in r²SCAN+rVV10 was typically 35 to 45% narrower than by G₀W₀ in our tests."], "structure": {"cell": {"a": 6.831, "b": 6.682, "c": 8.981, "alpha": 102.81, "beta": 90.67, "gamma": 112.65}, "sites": [["C", "2i", 0.0013, 0.2651, 0.3188], ["C", "2i", 0.0549, 0.73, 0.8264], ["C", "2i", 0.0848, 0.2639, 0.0595], ["C", "2i", 0.1975, 0.2535, 0.3556], ["C", "2i", 0.2593, 0.2478, 0.5116], ["C", "2i", 0.328, 0.2453, 0.2414], ["H", "2i", 0.1036, 0.735, 0.1152], ["H", "2i", 0.1045, 0.7313, 0.5924], ["H", "2i", 0.1397, 0.2615, 0.8328], ["H", "2i", 0.2044, 0.7229, 0.859], ["H", "2i", 0.3721, 0.2403, 0.0149], ["H", "2i", 0.4783, 0.2313, 0.2586], ["H", "2i", 0.4733, 0.2157, 0.6316], ["O", "2i", 0.1523, 0.2666, 0.6178], ["O", "2i", 0.4408, 0.2212, 0.5241], ["N", "2i", 0.0424, 0.2699, 0.9167], ["N", "2i", 0.2702, 0.2491, 0.0993], ["Cl", "2i", 0.4447, 0.7967, 0.1557]], "relaxed_in": "r²SCAN+rVV10", "before_relaxation": {"source": "a measured one from the Crystallography Open Database", "space_group": "P-1", "cell": {"a": 6.844, "b": 6.908, "c": 9.061, "alpha": 101.4, "beta": 90.8, "gamma": 112.52}, "sites": [["C", "2i", 0.0063, 0.2667, 0.3157], ["C", "2i", 0.0497, 0.7302, 0.8288], ["C", "2i", 0.0894, 0.2616, 0.0576], ["C", "2i", 0.2008, 0.2534, 0.3526], ["C", "2i", 0.2624, 0.25, 0.5101], ["C", "2i", 0.33, 0.2422, 0.2403], ["H", "2i", 0.078, 0.738, 0.112], ["H", "2i", 0.0867, 0.727, 0.6084], ["H", "2i", 0.126, 0.25, 0.848], ["H", "2i", 0.1815, 0.7223, 0.8532], ["H", "2i", 0.362, 0.238, 0.025], ["H", "2i", 0.4612, 0.2317, 0.2627], ["H", "2i", 0.47, 0.217, 0.611], ["O", "2i", 0.157, 0.2716, 0.6138], ["O", "2i", 0.4428, 0.2249, 0.5237], ["N", "2i", 0.0461, 0.2663, 0.9151], ["N", "2i", 0.2726, 0.2457, 0.0974], ["Cl", "2i", 0.4394, 0.7898, 0.1554]]}}, "values": {"formation_energy_eV_per_atom": -0.422, "energy_above_hull_meV_per_atom": 160, "cohesive_energy_eV_per_atom": 4.82, "band_gap_eV": 3.22, "gap_is_direct": false, "least_direct_gap_eV": 3.31, "density_g_per_cm3": 1.58, "volume_Å3_per_atom": 10.19, "magnetic_order": "none", "covalent_groups_of_non_metals_per_formula_unit": {"C6H7N2O2": 1}, "dimensions_of_bonding": 0, "is_polar": false, "nearest_neighbours_Å": {"H–O": 1.0, "H–N": 1.02, "C–H": 1.08, "C–O": 1.22, "C–N": 1.32, "C–C": 1.37, "H–Cl": 2.01}, "neighbours": {"C1 and C2": "1 H at 1.08 Å and 2 C at 1.37 to 1.41 Å (C–C–C 120 to 121°)", "C3": "2 N at 1.32 and 1.36 Å and 1 C at 1.41 Å", "C4": "3 C (1 at 1.37, 1 at 1.41 and 1 at 1.47 Å)", "C5": "2 O at 1.22 and 1.33 Å (124° apart) and 1 C at 1.47 Å", "C6": "1 H at 1.08 Å, 1 N at 1.34 Å and 1 C at 1.37 Å (N–C–C 121°)", "H1 and H5": "1 N at 1.02 to 1.04 Å, facing 1 Cl at 2.02 to 2.21 Å (N–H···Cl 168 to 176°)", "H2, H4 and H6": "1 C at 1.08 Å", "H3": "1 N at 1.02 Å, facing 1 O at 1.94 Å (N–H···O 139°)", "H7": "1 O at 1.00 Å, facing 1 Cl at 2.01 Å (O–H···Cl 177°)", "O1": "1 C at 1.22 Å", "O2": "1 H at 1.00 Å and 1 C at 1.33 Å", "N1": "2 H at 1.02 Å (117° apart) and 1 C at 1.32 Å", "N2": "1 H at 1.04 Å and 2 C at 1.34 and 1.36 Å (C–N–C 123°)", "Cl": "2 H at 2.01 and 2.02 Å (120° apart)"}, "lowest_mixture_of_other_formulas": [{"formula": "NH4Cl", "space_group": "P-43m", "share_of_atoms": 0.333, "formation_energy_eV_per_atom": -0.706, "structure_is_from": "the Materials Project"}, {"formula": "NH4HCO3", "space_group": "Pccn", "share_of_atoms": 0.278, "formation_energy_eV_per_atom": -0.965, "structure_is_from": "the Materials Project"}, {"formula": "C", "share_of_atoms": 0.278}, {"formula": "C3H3O3N3", "space_group": "C2/c", "share_of_atoms": 0.111, "formation_energy_eV_per_atom": -0.711, "structure_is_from": "the Materials Project"}], "energy_above_that_mixture_meV_per_atom": 160}, "measured": ["Measured at 170 K: a = 6.844 Å, b = 6.908 Å, c = 9.061 Å, α = 101.40°, β = 90.80° and γ = 112.52° (Giantsidis and Turnbull, Acta Crystallographica C, 2000; COD 2010778). The relaxed volume is 5.0% smaller. In the measured cell, the relaxed fractional coordinates put every atom but H within 0.06 Å of its measured place, and every H within 0.19 Å. A measured place of H is often rough, above all where it was found with X-rays, which hardly see H and put it too near the atom that it is bonded to.", "Measured: volume 10.72 Å³/atom (170 K, diffraction)."], "notes_on_the_results": {"notes": ["DFT reaches this structure both by itself and after a learned potential has taken the relaxation's first steps. No distortion of lower symmetry was looked for, except any that an order of spins or orbitals brings, so the crystal may be unstable against one.", "The strongest bonds, judged by their lengths, form separate C₆H₇O₂N₂ groups and single Cl atoms, and the shortest contact between those is H–O at 1.94 Å. That joins two of one kind of part, and not parts of different kinds. Between atoms other than H it is O–N at 2.79 Å.", "The relaxed crystal is itself among the listed phases, and the Materials Project or the COD lists a sample in its space group.", "No moments survive from a start with parallel spins.", "The band gap is indirect, from a point near k = (−0.35, 0.41, 0.28) to the zone-boundary point k = (0.5, 0, −0.5). The least direct gap lies at a point near k = (−0.36, 0.22, 0.31). Here k is in the reciprocal axes of the conventional cell."]}, "run_times": {"relaxation_and_ground_state": ["The learned potential PET-MAD, first guess at the structure, which DFT may not use (36 atoms): 34 s on 4 vCPUs (AMD EPYC).", "r²SCAN+rVV10 single point, 2 runs (36 atoms, 24 k-points, spin-polarised): 9 s each on 16 vCPUs (AMD EPYC).", "r²SCAN+rVV10 relaxation, 5 runs (36 atoms): from 8 s (18 k-points, 8 steps) to 26 s (24 k-points, 14 steps) on 16 vCPUs (AMD EPYC), summing to 67 s.", "r²SCAN+rVV10 single point with band energies, 3 runs (36 atoms, 24 k-points): from 6 s (bands at 15 k-points) to 17 s (bands at 106 k-points) on 16 vCPUs (AMD EPYC), summing to 35 s.", "Together these used 34 vCPU-minutes."]}}